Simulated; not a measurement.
{"formula": "C10H22", "space_group": "P-1", "property": "band gap under pressure", "method": {"name": "r²SCAN+rVV10, from cells of slightly less and more volume with the shape and atoms relaxed, at 0 K", "program": "dft", "known_error": "In our tests of r²SCAN on nine mostly stiff crystals without moments, the gap's dE/d ln V was on average 1.0 eV from the measured one and its dE/dP 7 meV per GPa, though a soft crystal's error per GPa can be many times that."}, "notes": ["Its molecules, chains or layers are only weakly bound to one another, so the modulus, and any slope per GPa, is rough.", "The remaining notes are on the crystal's structure and ground state.", "In a crystal of molecules, the gap in r²SCAN+rVV10 was typically 35 to 45% narrower than by G₀W₀ in our tests."], "caution": "Some of these results are doubtful; see the notes after them.", "structure": {"cell": {"a": 4.006, "b": 4.512, "c": 13.366, "alpha": 86.04, "beta": 81.06, "gamma": 76.48}, "sites": [["C", "2i", 0.0442, 0.389, 0.0441], ["C", "2i", 0.082, 0.5442, 0.138], ["C", "2i", 0.1738, 0.3219, 0.2257], ["C", "2i", 0.2066, 0.4769, 0.3203], ["C", "2i", 0.3094, 0.2512, 0.4062], ["H", "2i", 0.0409, 0.3653, 0.6544], ["H", "2i", -0.0224, 0.1855, 0.2445], ["H", "2i", 0.1561, 0.743, 0.9366], ["H", "2i", 0.1608, 0.2902, 0.8376], ["H", "2i", 0.1205, 0.1098, 0.4276], ["H", "2i", 0.2808, 0.6779, 0.1185], ["H", "2i", 0.2862, 0.2219, 0.02], ["H", "2i", 0.3276, 0.3661, 0.4737], ["H", "2i", 0.3971, 0.6186, 0.3009], ["H", "2i", 0.4187, 0.1586, 0.2016], ["H", "2i", 0.4388, 0.9024, 0.6163]], "relaxed_in": "r²SCAN+rVV10", "starting_structure": "a measured one from the Crystallography Open Database"}, "values": {"gap_slope_with_pressure_meV_per_GPa": 191, "gap_slope_with_log_volume_eV": -1.8, "least_direct_gap_slope_with_log_volume_eV": null, "hydrostatic_bulk_modulus_GPa": 9.4}, "ground_state": {"method": "r²SCAN+rVV10", "program": "dft", "energy_above_hull_meV_per_atom": 29, "band_gap_eV": 7.07, "magnetic_order": "none"}, "notes_on_the_results": {"notes": ["With 2% less and more volume (steps of 0.02 in ln V), and the shape and atoms relaxed, the pressure changes by +0.20 and −0.17 GPa, which is a bulk modulus of 9.4 GPa. Each 1% of volume changes a by 0.42%, b by 0.47% and c by 0.12%, and the angles too.", "The r²SCAN+rVV10 gap changes by +35 meV when squeezed and by −37 meV when stretched, so dE/d ln V is −1.80 eV and dE/dP is 191.2 meV per GPa.", "The least direct gap changes by +31 meV when squeezed and by −40 meV when stretched. Those make no single slope. The squeezed side alone gives a dE/d ln V of −1.57 eV and the stretched side −2.00, and neither counts as a result.", "The remaining notes are on the crystal's structure and ground state.", "Its volume ends 9% smaller than in the measured structure from which it began. The calculation leaves out thermal and zero-point expansion."]}, "run_times": {"this_property": ["r²SCAN+rVV10 relaxation in a fixed cell, 11 runs (32 atoms, 192 k-points): from 6 s (3 steps) to 37 s (7 steps) on 16 vCPUs, summing to 3.8 min.", "r²SCAN+rVV10 single point with band energies, 3 runs (32 atoms, 40 k-points): from 8 s (bands at 79 k-points) to 17 s (bands at 86 k-points) on 16 vCPUs (Intel Xeon), summing to 38 s.", "Together these used 71 vCPU-minutes."]}}